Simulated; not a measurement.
{"formula": "K2Ga3", "space_group": "I4/mmm", "property": "orbital make-up of the electronic states", "method": {"name": "r²SCAN, with Löwdin's projections of the states", "program": "our DFT code", "known_error": "In our tests on 61 crystals, our DFT code and VASP agreed within 0.05 eV on a centre and 1 point on a share nine times in ten, but another choice of orbitals often changes a share by 10 to 60% of itself, and typically moves a centre by 0.1 eV, or by 0.3 for an early metal's d and 0.7 for a metal's p."}, "notes": ["Our DFT code projects the states on free atoms' orbitals, made orthogonal by Löwdin's method, and our own script averages over energy, so counts and shares are approximate.", "A shell's centre is the mean energy of the middle 80% of its filled states, over all its element's atoms, and its marks are the means around their 10% and 90% points. Its count includes its share of the bonds, so a formally empty shell has one too.", "Energies are from the valence-band top, and states are counted down to −17 eV. A shell may have gaps between its marks, so its centre is a mean and needn't be a level. Weight in a distant band can pull a mark far out, and the centre too.", "The shares of the highest filled and the lowest empty state are means over any states that are degenerate with them. Those within 0.3 eV can differ, since a flatter band nearby can outweigh that state.", "The rest of the states lies in shells that aren't named, such as most elements' outer s, or in no orbital, as between the atoms. Most metals' empty p shells aren't projected on, so their neighbours' counts and shares take in part of that weight."], "structure": {"cell": {"a": 6.1, "c": 14.677}, "sites": [["K", "4d", 0, 0.5, 0.25], ["K", "4e", 0, 0, 0.3907], ["Ga", "4e", 0, 0, 0.1387], ["Ga", "8i", 0.2943, 0, 0]], "relaxed_in": "r²SCAN", "starting_structure": "a calculated one from the Materials Project"}, "values": {"filled_shells": {"K 3p": {"electrons_per_atom": 6.0, "centre_eV": -15.63, "lower_mark_eV": -15.9, "upper_mark_eV": -15.5}, "Ga 4s": {"electrons_per_atom": 1.1, "centre_eV": -5.89, "lower_mark_eV": -9.8, "upper_mark_eV": -2.6}, "Ga 4p": {"electrons_per_atom": 2.3, "centre_eV": -2.55, "lower_mark_eV": -7.6, "upper_mark_eV": -0.5}}, "shares_within_0.3_eV_of_the_valence_band_top_percent": {"Ga 4p": 82, "Ga 4s": 5, "the rest": 13}, "shares_within_0.3_eV_of_the_conduction_band_bottom_percent": {"Ga 4p": 51, "Ga 4s": 19, "the rest": 30}, "shares_of_the_highest_filled_state_percent": {"Ga 4p": 86, "Ga 4s": 4, "the rest": 10}, "shares_of_the_lowest_empty_state_percent": {"Ga 4p": 43, "Ga 4s": 22, "the rest": 35}}, "ground_state": {"method": "r²SCAN", "program": "our DFT code", "energy_above_hull_meV_per_atom": 0, "magnetic_order": "none"}, "notes_on_the_results": {"notes": ["The highest energy at which K 3p holds most of the states is −15.45 eV, with no empty range between that and the next filled states.", "The remaining notes are on the crystal's structure and ground state.", "At its size, the gap in r²SCAN is typically 20 to 40% too narrow, by our tests, and can be under half the real one."]}, "run_times": {"this_property": ["Our DFT code, r²SCAN single point with density of states (10 atoms, 5×5×5 k-mesh, 10×10×10 k-mesh for the density of states): 13 s on 16 vCPUs (AMD EPYC)."]}}